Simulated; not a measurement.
{"formula": "CaIrBO5", "space_group": "P-1", "property": "Mössbauer parameters", "of": {"nucleus": "193Ir"}, "method": {"name": "r²SCAN", "program": "dft", "known_error": "These runs use the DFT code's usual PAW data, as the ground state did."}, "notes": ["The hyperfine field rests on the calculated magnetic order, leaves out its orbital and dipolar parts, which can be as large, and isn't given as a value. It has hardly been tested at this nucleus, and may be several times off.", "Spin–orbit coupling is left out, which can move the gradients at and beside Ir. In our tests it moved some heavy elements' by next to nothing, and Bi's in Bi₂Se₃ by over half.", "The gradients are those of the magnetic state, whose order, uneven filling of the orbitals or slight distortion can give a site a gradient or an asymmetry that the structure's symmetry forbids.", "The gradient at Ir depends on how its open d shell is filled, which spin–orbit coupling, left out here, can change. In our tests on four salts of Fe with nearly degenerate d orbitals, the splittings were mostly 1.6 to 3 times too large.", "Where the asymmetry is near 1, the signs and Vzz's axis say little.", "The remaining notes are on the crystal's structure and ground state.", "Without a U, r²SCAN can turn an insulating oxide or halide with moments into a metal.", "The magnetic orders were compared without spin–orbit coupling, which is strong on Ir, and can change which is lowest.", "r²SCAN can give a metal moments that are too large, or that the real one lacks, and can choose the wrong order."], "caution": "The crystal's structure or ground state is in some doubt; see the notes after the results.", "structure": {"cell": {"a": 5.241, "b": 5.25, "c": 6.937, "alpha": 104.21, "beta": 104.39, "gamma": 106.68}, "sites": [["Ca", "2i", 0.3356, 0.6391, 0.2927], ["Ir", "1a", 0, 0, 0], ["Ir", "1b", 0, 0, 0.5], ["B", "2i", 0.313, 0.6998, 0.7497], ["O", "2i", 0.0706, 0.9002, 0.2463], ["O", "2i", 0.1233, 0.6898, 0.8713], ["O", "2i", 0.2376, 0.415, 0.5771], ["O", "2i", 0.3309, 0.9083, 0.6396], ["O", "2i", 0.3972, 0.252, 0.105]], "relaxed_in": "r²SCAN", "starting_structure": "a calculated one from the Alexandria database"}, "values": {"sites": {"Ir1": {"isomer_shift_mm_per_s": -0.23, "quadrupole_splitting_mm_per_s": 5.49, "Vzz_1e21_V_per_m2": 33.0, "asymmetry": 0.7, "Vzz_axis": "at 81° to its shortest bond (to O)", "contact_hyperfine_field_T": null}, "Ir2": {"isomer_shift_mm_per_s": -0.35, "quadrupole_splitting_mm_per_s": 4.91, "Vzz_1e21_V_per_m2": 28.7, "asymmetry": 0.82, "Vzz_axis": "at 76° to its shortest bond (to O)", "contact_hyperfine_field_T": null}}, "mean_isomer_shift_mm_per_s": -0.29}, "ground_state": {"method": "r²SCAN", "program": "dft", "energy_above_hull_meV_per_atom": 79, "magnetic_order": "antiferromagnetic"}, "notes_on_the_results": {"notes": ["The parameters are for atoms at rest. Velocities are for the γ ray of 73 keV. The splitting has the sign of eQVzz, for the ground level's tabulated quadrupole moment Q of +751 mb (Stone, IAEA, INDC(NDS)-0833, 2021). A site's number counts its element's sites in the structure's order.", "At Ir1 the calculation gives a contact hyperfine field of size 40.2 T.", "At Ir2 the calculation gives a contact hyperfine field of size 41.1 T.", "By Löwdin's projections in the DFT code, Ir1's d orbitals hold 6.78 electrons, and dxy + dx²−y² − (dxz + dyz)/2 − dz² is +0.36, with z along the axis of Vzz; Ir2's d orbitals hold 6.82 electrons, and dxy + dx²−y² − (dxz + dyz)/2 − dz² is +0.08, with z along the axis of Vzz. These counts move charge from anions to cations, so they compare only between sites with like neighbours, and to about 0.03 electron. A positive imbalance makes Vzz more positive, but uneven p orbitals, which aren't counted, often outweigh it.", "The isomer shift is against Ir metal, from the density at the nucleus by a straight line that is fitted to the measured shifts of 7 sites. So few sites make the known error itself unsure, and five of them are complex ions, which we calculated in salts of our own choice.", "The remaining notes are on the crystal's structure and ground state.", "The crystal's relaxation began in space group C2/c with 16 atoms in the primitive cell, and didn't keep that symmetry.", "Against the structure on which the magnetic orders were first compared, the lowest one's relaxation shifts atoms by up to 0.34 Å.", "By the formula's charges, its Ir has four 5d electrons, and in an octahedron spin–orbit coupling usually leaves such an ion with no moment (J = 0). So the real crystal may well have no moments on Ir, and no order of them. In our tests K₂OsBr₆ and Ba₂YIrO₆ kept their moments even with the coupling, though both are really non-magnetic (Warzanowski et al., doi:10.1103/PhysRevB.108.125120, 2023; and Hammerath et al., arXiv:1707.06027, 2017)."]}, "run_times": {"this_property": ["r²SCAN single point with electric field gradients (32 atoms, 336 k-points, spin-polarised): 85 s on 16 vCPUs (AMD EPYC).", "r²SCAN single point with electric field gradients on a coarser k-mesh as a check (32 atoms, 168 k-points, spin-polarised): 71 s on 16 vCPUs (Intel Xeon).", "r²SCAN single point (32 atoms, 336 k-points, spin-polarised): 4.1 min on 16 vCPUs (AMD EPYC).", "Together these used 1.8 vCPU-hours."]}}